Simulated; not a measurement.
{"formula": "Tl2Mo2O7", "space_group": "P-1", "property": "electric field gradients and quadrupole couplings", "method": {"name": "r²SCAN", "program": "dft", "known_error": "In our tests on 74 crystals, 83 quadrupole couplings of various elements lay typically 10% from the measured ones, and within 25% four times in five, though small ones can be far off."}, "notes": ["The gradients are for atoms at rest. Vzz is the tensor's principal value of largest size. A coupling is the size of eQVzz/h, for the isotope's tabulated quadrupole moment Q (Stone, IAEA, INDC(NDS)-0833, 2021). A site's number counts its element's sites in the structure's order.", "Spin–orbit coupling is left out, which can move the gradients at and beside Tl. In our tests it moved some heavy elements' by next to nothing, and Bi's in Bi₂Se₃ by over half.", "We haven't compared a gradient at Tl1 and Tl2 with measurement, so the known error doesn't cover it.", "The remaining notes are on the crystal's structure and ground state.", "The gap in r²SCAN is typically 20 to 30% too narrow, by our tests."], "caution": "Some of these results are doubtful; see the notes after them.", "structure": {"cell": {"a": 7.191, "b": 7.321, "c": 7.726, "alpha": 83.56, "beta": 67.71, "gamma": 87.12}, "sites": [["Tl", "2i", 0.1837, 0.3205, 0.3518], ["Tl", "2i", 0.2614, 0.8711, 0.0724], ["Mo", "2i", 0.2552, 0.4174, 0.8024], ["Mo", "2i", 0.3315, 0.8507, 0.5484], ["O", "2i", -0.0028, 0.4008, 0.8514], ["O", "2i", 0.1205, 0.9598, 0.6937], ["O", "2i", 0.2311, 0.7065, 0.441], ["O", "2i", 0.326, 0.2961, 0.9753], ["O", "2i", 0.3395, 0.6575, 0.7598], ["O", "2i", 0.3796, 0.3141, 0.5936], ["O", "2i", 0.4517, 0.0303, 0.3592]], "relaxed_in": "r²SCAN", "starting_structure": "a guess, made by putting other elements into another crystal's structure, and relaxing or resizing it with learned potentials"}, "values": {"sites": {"Tl1": {"Vzz_1e21_V_per_m2": 9.7, "asymmetry": 0.45}, "Tl2": {"Vzz_1e21_V_per_m2": -8.0, "asymmetry": 0.68}, "Mo1": {"Vzz_1e21_V_per_m2": 5.07, "asymmetry": 0.23, "isotope": "95Mo", "quadrupole_coupling_size_MHz": 2.7, "highest_NQR_line_MHz": 0.801}, "Mo2": {"Vzz_1e21_V_per_m2": 6.94, "asymmetry": 0.68, "isotope": "95Mo", "quadrupole_coupling_size_MHz": 3.69, "highest_NQR_line_MHz": 1.03}, "O1": {"Vzz_1e21_V_per_m2": -2.19, "asymmetry": 0.63, "Vzz_axis": "at 84° to its shortest bond (to Mo)", "isotope": "17O", "quadrupole_coupling_size_MHz": 1.35, "highest_NQR_line_MHz": 0.381}, "O2": {"Vzz_1e21_V_per_m2": 2.23, "asymmetry": 0.08, "Vzz_axis": "at 83° to its shortest bond (to Mo)", "isotope": "17O", "quadrupole_coupling_size_MHz": 1.38, "highest_NQR_line_MHz": 0.413}, "O3": {"Vzz_1e21_V_per_m2": 3.64, "asymmetry": 0.56, "Vzz_axis": "at 75° to its shortest bond (to Mo)", "isotope": "17O", "quadrupole_coupling_size_MHz": 2.25, "highest_NQR_line_MHz": 0.641}, "O4": {"Vzz_1e21_V_per_m2": 1.58, "asymmetry": 0.98, "isotope": "17O", "quadrupole_coupling_size_MHz": 0.977, "highest_NQR_line_MHz": 0.259}, "O5": {"Vzz_1e21_V_per_m2": 4.84, "asymmetry": 0.47, "Vzz_axis": "at 27° to its shortest bond (to Mo)", "isotope": "17O", "quadrupole_coupling_size_MHz": 2.99, "highest_NQR_line_MHz": 0.863}, "O6": {"Vzz_1e21_V_per_m2": 2.96, "asymmetry": 0.27, "Vzz_axis": "at 13° to its shortest bond (to Mo)", "isotope": "17O", "quadrupole_coupling_size_MHz": 1.83, "highest_NQR_line_MHz": 0.541}, "O7": {"Vzz_1e21_V_per_m2": -2.74, "asymmetry": 0.26, "Vzz_axis": "at 77° to its shortest bond (to Mo)", "isotope": "17O", "quadrupole_coupling_size_MHz": 1.69, "highest_NQR_line_MHz": 0.502}}}, "ground_state": {"method": "r²SCAN", "program": "dft", "energy_above_hull_meV_per_atom": 0, "magnetic_order": "none"}, "notes_on_the_results": {"notes": ["By Löwdin's projections, O3's p orbital along the axis of Vzz holds 1.53 electrons, and the two across it 1.59 each on average; O5's p orbital along the axis of Vzz holds 1.54 electrons, and the two across it 1.68 each on average; O6's p orbital along the axis of Vzz holds 1.54 electrons, and the two across it 1.64 each on average. These counts move charge from anions to cations, so they compare only between sites with like neighbours, and to about 0.03 electron. In our tests an imbalance of under 0.2 electron followed the gradient poorly.", "Where the asymmetry is near 1, Vzz's sign and axis say little.", "The remaining notes are on the crystal's structure and ground state.", "Learned potentials relaxed some other structures of this formula and put them higher, and DFT didn't calculate them, so one may still be lower."]}, "run_times": {"this_property": ["r²SCAN single point with electric field gradients (22 atoms, 120 k-points): 22 s on 16 vCPUs (Intel Xeon).", "r²SCAN single point (22 atoms, 120 k-points): 31 s on 16 vCPUs (Intel Xeon).", "Together these used 14 vCPU-minutes."]}}